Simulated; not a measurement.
{"formula": "Co2RhPt", "space_group": "P4/mmm", "property": "magnetic ground state among collinear orders", "method": {"name": "r²SCAN", "program": "dft", "known_error": "On metals of V to Ni other than oxides and halides in our tests, it told rightly whether a magnet has a net moment or is an antiferromagnet in 82 of 96, made strong magnets' net moments 14% too large on average, and gave moments to 13 of 22 that have no magnetic order. Its competing phases and elements may have used any of our builds. Put on one zero, their energies agreed within 0.13 meV per atom in nine of ten, but about one magnetic run in fifty ended in another state."}, "notes": ["The moments are spins alone, and a site's is that within a sphere whose radius is about 0.4 of its atom's shortest bond.", "The values with spin–orbit coupling rest on a further run, with no atom moved and the spins started along c. All the others leave it out.", "Moments that are too large can reverse the polarisation's sign, as they do in iron.", "r²SCAN puts the magnetic metals Cr, Fe and Co too low in energy beside many of their compounds, so one that has been made can seem unstable, most of all where that element is among its competing phases.", "In our tests r²SCAN made most magnetic metals' net moments too large, a few by over half. A weak moment can be several times too large, and even a large one may not be real.", "The magnetic orders were compared without spin–orbit coupling, which is strong on Rh, and can change which is lowest."], "caution": "Some of these results are doubtful; see the notes after them.", "values": {"magnetic_order": "ferromagnetic", "kind_of_order_is_decided_in_this_method": true, "net_moment_μB_per_formula_unit": 5.45, "magnetisation_T": 1.22, "site_moments_μB": {"Co": 2.22, "Rh": 0.95, "Pt": 0.34}, "spin_polarisation_at_fermi_level_percent": -55, "with_spin_orbit": {"sizes_of_spin_moments_μB": {"Co": 2.21, "Rh": 0.95, "Pt": 0.35}, "net_spin_moment_μB_per_formula_unit": 5.45}, "without_it_on_the_same_k_points": {"sizes_of_spin_moments_μB": {"Co": 2.22, "Rh": 0.96, "Pt": 0.35}, "net_spin_moment_μB_per_formula_unit": 5.47}, "list_of_orders": [{"order": "parallel spins", "energy_meV_per_magnetic_atom": 0}, {"order": "spins opposed in none of the Co–Co pairs at 2.67 Å and all at 3.66 Å (no moment on Rh)", "energy_meV_per_magnetic_atom": 85}, {"order": "spins opposed in half of the Co–Co pairs at 2.67 Å and none at 3.66 Å (no moment on Rh)", "energy_meV_per_magnetic_atom": 100}]}, "structure": {"cell": {"a": 3.779, "c": 3.654}, "sites": [["Co", "2e", 0, 0.5, 0.5], ["Rh", "1a", 0, 0, 0], ["Pt", "1c", 0.5, 0.5, 0]], "relaxed_in": "r²SCAN", "starting_structure": "a calculated one from the Alexandria database"}, "ground_state": {"method": "r²SCAN", "program": "dft", "energy_above_hull_meV_per_atom": 20}, "notes_on_the_results": {"notes": ["By their coarse meshes of k-points, the list's energies can be several meV off.", "The polarisation is averaged over about 0.1 eV, and is negative since it favours the minority spin.", "This is the lowest state found from ten collinear starts. The list's distances and energies, per Co, are from rougher runs with fewer k-points, on the structure relaxed from parallel spins. With the two compared states relaxed and with the full k-points, the best other state lies 78 meV per Co higher. The list leaves out further states, from +174 up."]}}